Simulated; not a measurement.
{"formula": "C11H12Cl2", "space_group": "P-1", "property": "band gap under pressure", "method": {"name": "r²SCAN+rVV10, from cells of slightly less and more volume with the shape and atoms relaxed, at 0 K", "program": "dft", "known_error": "In our tests of r²SCAN on nine mostly stiff crystals without moments, the gap's dE/d ln V was on average 1.0 eV from the measured one and its dE/dP 7 meV per GPa, though a soft crystal's error per GPa can be many times that."}, "notes": ["Its molecules, chains or layers are only weakly bound to one another, so the modulus, and any slope per GPa, is rough.", "The remaining notes are on the crystal's structure and ground state.", "In a crystal of molecules, the gap in r²SCAN+rVV10 was typically 35 to 45% narrower than by G₀W₀ in our tests."], "structure": {"cell": {"a": 6.702, "b": 8.674, "c": 9.675, "alpha": 81.61, "beta": 70.27, "gamma": 67.43}, "sites": [["C", "2i", 0.0226, 0.3834, 0.2975], ["C", "2i", 0.0523, 0.2348, 0.2416], ["C", "2i", 0.152, 0.8406, 0.2084], ["C", "2i", 0.1968, 0.3993, 0.3347], ["C", "2i", 0.2576, 0.0999, 0.2214], ["C", "2i", 0.2966, 0.9455, 0.1504], ["C", "2i", 0.3961, 0.7681, 0.2086], ["C", "2i", 0.401, 0.2652, 0.3162], ["C", "2i", 0.4315, 0.1165, 0.2594], ["C", "2i", 0.4328, 0.3643, 0.9008], ["C", "2i", 0.4386, 0.7435, 0.3554], ["H", "2i", 0.0835, 0.7774, 0.7877], ["H", "2i", 0.1367, 0.5123, 0.6883], ["H", "2i", 0.1714, 0.5157, 0.3788], ["H", "2i", 0.2619, 0.3681, 0.916], ["H", "2i", 0.3144, 0.8393, 0.4336], ["H", "2i", 0.3464, 0.9543, 0.031], ["H", "2i", 0.3931, 0.2552, 0.6593], ["H", "2i", 0.408, 0.987, 0.7561], ["H", "2i", 0.4336, 0.6221, 0.4034], ["H", "2i", 0.4399, 0.4872, 0.8605], ["H", "2i", 0.4603, 0.3412, 1.0078], ["H", "2i", 0.4626, 0.7248, 0.6537], ["Cl", "2i", 0.0676, 0.1121, 0.6233], ["Cl", "2i", 0.0688, 0.7704, 0.0812]], "relaxed_in": "r²SCAN+rVV10", "starting_structure": "a measured one from the Crystallography Open Database"}, "values": {"gap_slope_with_pressure_meV_per_GPa": -116, "gap_slope_with_log_volume_eV": 1.24, "least_direct_gap_slope_with_log_volume_eV": 1.18, "hydrostatic_bulk_modulus_GPa": 10.7}, "ground_state": {"method": "r²SCAN+rVV10", "program": "dft", "energy_above_hull_meV_per_atom": 160, "band_gap_eV": 4.32, "magnetic_order": "none"}, "notes_on_the_results": {"notes": ["With 2% less and more volume (steps of 0.02 in ln V), and the shape and atoms relaxed, the pressure changes by +0.23 and −0.20 GPa, which is a bulk modulus of 10.7 GPa. Each 1% of volume changes a by 0.25%, b by 0.29% and c by 0.38%, and the angles too.", "The r²SCAN+rVV10 gap changes by −25 meV when squeezed and by +25 meV when stretched, so dE/d ln V is 1.24 eV and dE/dP is −115.7 meV per GPa.", "The least direct gap changes by −24 meV when squeezed and by +23 meV when stretched, so its dE/d ln V is 1.18 eV and its dE/dP is −110.2 meV per GPa."]}, "run_times": {"this_property": ["r²SCAN+rVV10 relaxation in a fixed cell, 11 runs (50 atoms, 90 k-points): from 30 s (2 steps) to 3.0 min (8 steps) on 16 vCPUs, summing to 14 min.", "r²SCAN+rVV10 single point with band energies, 3 runs (50 atoms, 24 k-points): from 17 s to 28 s (both of those: bands at 48 k-points) on 16 vCPUs (Intel Xeon), summing to 72 s.", "Together these used 4.1 vCPU-hours."]}}